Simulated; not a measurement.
{"series": "Core levels after adsorption of OHx on bare monoclinic HfO₂(-111)", "what_changes": "the number of H", "about": "These values are gathered from the members' own records, and the series may have further members that aren't given here. A pair of members is compared in the methods that have both. The methods disagree on it if two put it in opposite orders, each by more than any stated margin, and it's otherwise too close to tell if one is within that margin. Signs are counted likewise. A percentage is null where the mean size is within the margin. Agreement between methods doesn't show that they're right.", "quantities": [{"quantity": "O 1s binding energy from the clean face's vacuum level, in eV", "methods_and_checks": ["Plane-wave PAW DFT in VASP 6.6.1, as the difference of total energies with and without a core hole, corrected on a surface for the hole's periodic images. Each functional takes the same structure, which r²SCAN+rVV10 in our DFT code relaxed, mostly from a learned potential's proposal. Each element's binding energies are tied to one measured line, so the functionals' agreement on their size shows little, and it's their changes between members that test them. The runs have a frozen core, and on our test molecules r²SCAN's 2p shifts of Al, Si, P and S were on average 6 to 7% larger than all-electron PySCF's, by up to 0.6 eV, and some metals' were off by as large a share or more. A small shift whose initial- and final-state parts nearly cancel can be off by a larger one. A member with unlike atoms of an element gives the sort that its note names. Unless the quantity names an element, that atom can be of another element from one member to the next, as the one that binds comes first. Outside metals each face has its own zero, its vacuum level, so a change of binding energy between faces includes that of their potentials, and spectra wouldn't show it as it stands. Members can differ in their site and coverage, and their own records have the known errors."], "members": [{"member": "O", "note": "1s of O, bonded to O and 2 Hf of the surface; its own record has a doubt; its sort is unchecked against measurements. Its energy was slow to settle, probably as electrons drifted into a level that the hole pulls down, so every functional's value may include some or all of that transfer.", "r²SCAN": 537.75, "HSE06": 537.96, "PBEsol": 537.83}, {"member": "H2O", "note": "1s of O in H2O, bonded to 2 H, and to Hf of the surface; its sort is unchecked against measurements", "r²SCAN": 538.21, "HSE06": 538.2, "PBEsol": 538.17}], "agreement": {"margin": 0.1, "all methods": {"on_each_member's_sign": {"agree": 2, "disagree": 0}, "on_each_pair's_order": {"agree": 1, "disagree": 0}}, "HSE06 against r²SCAN": {"on_each_member's_sign": {"agree": 2, "disagree": 0}, "on_each_pair's_order": {"agree": 1, "disagree": 0}, "mean_difference": 0.1, "mean_absolute_difference_as_percent_of_the_mean_size": 0.0, "mean_absolute_difference_in_changes_between_members_as_percent_of_their_mean_size": 47.8}, "PBEsol against r²SCAN": {"on_each_member's_sign": {"agree": 2, "disagree": 0}, "on_each_pair's_order": {"agree": 1, "disagree": 0}, "mean_difference": 0.02, "mean_absolute_difference_as_percent_of_the_mean_size": 0.0, "mean_absolute_difference_in_changes_between_members_as_percent_of_their_mean_size": 26.1}}}, {"quantity": "shift from the substrate's own line, of a surface atom that the species has changed, in eV", "methods_and_checks": ["Plane-wave PAW DFT in VASP 6.6.1, as the difference of total energies with and without a core hole, corrected on a surface for the hole's periodic images. Each functional takes the same structure, which r²SCAN+rVV10 in our DFT code relaxed, mostly from a learned potential's proposal. Each element's binding energies are tied to one measured line, so the functionals' agreement on their size shows little, and it's their changes between members that test them. The runs have a frozen core, and on our test molecules r²SCAN's 2p shifts of Al, Si, P and S were on average 6 to 7% larger than all-electron PySCF's, by up to 0.6 eV, and some metals' were off by as large a share or more. A small shift whose initial- and final-state parts nearly cancel can be off by a larger one. A member with unlike atoms of an element gives the sort that its note names. Unless the quantity names an element, that atom can be of another element from one member to the next, as the one that binds comes first. Outside metals each face has its own zero, its vacuum level, so a change of binding energy between faces includes that of their potentials, and spectra wouldn't show it as it stands. Members can differ in their site and coverage, and their own records have the known errors."], "members": [{"member": "O", "note": "4f7/2 of surface Hf bonded to 6 O, and to O of the species; the mean of 1 at -0.09 and 1 at 0.29 in r²SCAN; its sort is unchecked against measurements", "r²SCAN": 0.1, "HSE06": 0.13, "PBEsol": 0.1}, {"member": "H2O", "note": "4f7/2 of surface Hf bonded to 6 O, and to O of the species; its sort is unchecked against measurements", "r²SCAN": 0.09, "HSE06": 0.11, "PBEsol": 0.08}], "agreement": {"margin": 0.1, "all methods": {"on_each_member's_sign": {"agree": 0, "disagree": 0, "too_close_to_tell": 2}, "on_each_pair's_order": {"agree": 0, "disagree": 0, "too_close_to_tell": 1}}, "HSE06 against r²SCAN": {"on_each_member's_sign": {"agree": 0, "disagree": 0, "too_close_to_tell": 2}, "on_each_pair's_order": {"agree": 0, "disagree": 0, "too_close_to_tell": 1}, "mean_difference": 0.025, "mean_absolute_difference_as_percent_of_the_mean_size": null, "mean_absolute_difference_in_changes_between_members_as_percent_of_their_mean_size": null}, "PBEsol against r²SCAN": {"on_each_member's_sign": {"agree": 0, "disagree": 0, "too_close_to_tell": 2}, "on_each_pair's_order": {"agree": 0, "disagree": 0, "too_close_to_tell": 1}, "mean_difference": -0.005, "mean_absolute_difference_as_percent_of_the_mean_size": null, "mean_absolute_difference_in_changes_between_members_as_percent_of_their_mean_size": null}}}]}